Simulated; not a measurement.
{"formula": "SrIn2As2", "space_group": "P6_3/mmc", "property": "relaxed structure and ground state", "method": {"name": "HSEsol", "program": "dft", "in_general": "The crystal is relaxed with density functional theory in a plane-wave PAW code, using HSEsol, a hybrid of PBEsol with a quarter of exact exchange at short range, with spin. DFT starts from a learned potential's guess (PET-MAD or PET-OMat) where that lies near the starting structure, and from the starting structure too where the guess goes far. A few collinear magnetic orders are tried wherever a moment survives, and the relaxation keeps the starting symmetry unless such an order lowers it. All this is at 0 K, for perfectly ordered crystals, without zero-point energy, spin–orbit coupling, a Hubbard U or long-range dispersion forces. Here r²SCAN relaxes each crystal first and searches its magnetic orders. HSEsol then relaxes it again on a coarser k-mesh, and its energy is corrected to the usual mesh by the change that r²SCAN shows between the two. In HSE06, where we tested it, that leaves an error of about 2 meV per atom in an insulator, and up to 20 in a metal. Where both functionals give a crystal no moments and a gap of over 0.15 eV, and r²SCAN shows that the coarser mesh displaces its structure, that is corrected in the same way.", "caveats": ["HSEsol keeps HSE06's screening length, which HSE06's authors chose partly by its agreement with 13 solids' measured band gaps, and this crystal may have been among them."]}, "structure": {"cell": {"a": 4.203, "c": 18.013}, "sites": [["Sr", "2a", 0, 0, 0], ["In", "4f", "1/3", "2/3", 0.1733], ["As", "4f", "1/3", "2/3", 0.609]], "relaxed_in": "HSEsol", "starting_structure": "a calculated one from the Materials Project", "before_relaxation": {"space_group": "P6_3/mmc", "cell": {"a": 4.259, "c": 18.205}, "sites": [["Sr", "2a", 0, 0, 0], ["In", "4f", "1/3", "2/3", 0.1731], ["As", "4f", "1/3", "2/3", 0.6088]]}}, "values": {"volume_Å3_per_atom": 27.56, "density_g_per_cm3": 5.63, "formation_energy_eV_per_atom": -0.746, "band_gap_eV": 0.25, "least_direct_gap_eV": 0.25, "magnetic_order": "none"}, "notes_on_the_results": {"notes": ["Relaxed SrIn₂As₂: space group P6_3/mmc, 10 atoms in the primitive cell, 27.56 Å³ per atom, 5.63 g/cm³", "Neighbours: Sr has 6 As at 3.12 Å [SrAs₆ octahedron, angles 85 to 95°]. In has 3 As at 2.69 Å and 1 In at 2.76 Å [InAs₃, with angles of 103°]. As has 3 In at 2.69 Å and 3 Sr at 3.12 Å. The shortest Sr–In distance is 3.95 Å.", "Formation energy: −0.746 eV per atom, from fcc Sr (space group Fm-3m, ferromagnetic in the lowest state that our search found in HSEsol, unlike the real metal), tetragonal In (space group I4/mmm) and black As (space group Cmce; HSEsol puts this form 19 meV per atom lower than grey As).", "Magnetism: no moments.", "r²SCAN had relaxed the crystal to 28.51 Å³ per atom.", "Band gap (HSEsol): 0.25 eV, direct, at Γ. On this structure r²SCAN's gap is 0.19 eV, and direct."]}, "run_times": {"this_calculation": ["r²SCAN single point, 6 runs (10 atoms): from 6 s (72 k-points) to 28 s (432 k-points) on 4 vCPUs, summing to 83 s.", "r²SCAN relaxation (10 atoms, 162 k-points, 5 steps): 21 s on 4 vCPUs (Intel Xeon 6975P-C).", "HSEsol relaxation (10 atoms, 72 k-points, 5 steps): 4.9 min on 16 vCPUs (Intel Xeon).", "r²SCAN single point with band energies, 3 runs (10 atoms, 128 k-points): from 7 s (bands at 3 k-points) to 17 s (bands at 66 k-points) on 4 vCPUs (AMD EPYC), summing to 31 s.", "HSEsol single point with band energies, 3 runs (10 atoms, 98 k-points): from 44 s (bands at 1 k-point) to 94 s (bands at 3 k-points) on 16 vCPUs (AMD EPYC), summing to 3.9 min.", "Together these used 2.5 vCPU-hours."]}}